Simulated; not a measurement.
{"formula": "SrIn2Se4", "space_group": "Fddd", "property": "point defect", "of": {"defect": "Sr on In's site", "site": ["In", "32h", 0.0883, 0.0001, 0.9458]}, "method": {"name": "r²SCAN+rVV10 supercell at one k-point, searched from several starting structures in PBEsol, corrected for its size, and set against HSE06's band edges", "program": "VASP 6.6.1, with our DFT code for the band edges and the permittivity, and pydefect 0.10.1 for the correction", "known_error": "This sort of defect wasn't checked systematically, but donors' levels deeper than 0.1 eV were 0.4 eV from measured ones on average, and anion vacancies' 0.6 eV, and localised holes were up to 0.8 eV too deep; formation energies were 0.5 eV off for Schottky and Frenkel pairs, nearly all in halides, and a like calculation of neutral oxygen vacancies was 0.8 eV off."}, "notes": ["The remaining notes are on the crystal's structure and ground state.", "The gap in r²SCAN+rVV10 is typically 20 to 30% too narrow, by our tests."], "caution": "Some of these results are doubtful; see the notes after them.", "values": {"host_band_gap_eV": 2.55, "stable_charges": [0, -1], "further_charges_may_be_stable": true, "transition_levels": [{"charges": "0/-1", "above_valence_band_eV": 0.82, "below_conduction_band_eV": 1.73, "kind": "hole localised at the defect"}], "formation_energy_with_fermi_level_at_valence_band_top_eV": {"0": 1.8, "-1": 2.62}, "formation_energy_with_fermi_level_in_mid_gap_eV": 1.35, "growth_for_these_energies": {"favours_the_defect": "most", "chemical_potentials_from_elements_at_0_K_eV": {"Sr": -4.78, "In": -1.83}, "in_equilibrium_with": ["elemental Se", "solid SrSe from the Materials Project"]}, "opposite_growth": {"chemical_potentials_from_elements_at_0_K_eV": {"Sr": -4.32, "In": -0.56}, "in_equilibrium_with": ["solid In₂Se₃ (structure by analogy)", "solid InSe from the Materials Project"], "adds_to_formation_energy_eV": 0.82}, "unpaired_electrons": {"0": 1, "-1": 0}, "capture_of_a_carrier": {"charge_before": 0, "captures": "electron", "zero_phonon_line_eV": 1.73, "relaxation_energy_eV": 0.57, "mean_phonon_energy_meV": 19, "huang_rhys_factor": 29.8, "classical_barrier_to_nonradiative_capture_eV": 0.59, "emission_peak_if_radiative_eV": 1.16, "emission_width_at_300_K_eV": 0.41}}, "structure": {"origin_choice": 2, "cell": {"a": 13.551, "b": 21.907, "c": 21.977}, "sites": [["Sr", "8a", 0.125, 0.125, 0.125], ["Sr", "8b", 0.125, 0.125, 0.625], ["Sr", "16f", 0.125, 0.3722, 0.125], ["In", "32h", 0.0883, 0.0001, 0.9458], ["In", "32h", 0.1248, 0.2506, 0.4888], ["Se", "32h", 0.0014, 0.0901, 0.4999], ["Se", "32h", 0.0012, 0.3409, 0.2498], ["Se", "32h", 0.0094, 0.0014, 0.1577], ["Se", "32h", 0.0178, 0.2514, 0.5889]], "relaxed_in": "r²SCAN+rVV10", "starting_structure": "a calculated one from the Materials Project"}, "ground_state": {"method": "r²SCAN+rVV10", "program": "our DFT code", "energy_above_hull_meV_per_atom": 0, "magnetic_order": "none"}, "notes_on_the_results": {"notes": ["Charges from +1 to −1 were calculated, in a supercell of 56 atoms whose images lie 12.9 Å apart. There, at one mean-value k-point, away from Γ, VASP relaxed ten defect structures with PBEsol, and then, with r²SCAN+rVV10, the best at each charge that the defect held. A relaxation stops, often at its first step in the second functional, once it is predicted to gain under 4 meV more in the first or 8 meV in the second, and that gain is counted. One that runs out of steps may have up to 50 meV left. The size correction (after Kumagai and Oba) uses a static permittivity of 8.7 to 11.7 by axis. Of two sites it is on the one that is lowest at a charge of −1, by 0.15 eV in PBEsol. Its other charges were started only there, and on another site its levels may differ.", "Aligned by the mean electrostatic potential, HSE06's valence-band top lies 0.26 eV below r²SCAN+rVV10's, and its conduction-band bottom 0.16 eV above r²SCAN+rVV10's, whose gap is 2.13 eV with the supercell's settings. Unless it is said below, a deep level stays put while those edges move, so its depth changes by that edge's shift.", "At the level (0/−1) the hole is localised on a pair of Se that were 3.51 Å apart. Its energy is taken from the orbital that it empties, in the distorted cell with that orbital filled, since r²SCAN would spread it out, and moves with the valence-band top from r²SCAN to HSE06. It isn't known whether the defect can turn positive, since no starting structure put a second hole into the first one's distortion.", "At a charge of −1, it has 5 Se at 2.85 to 3.28 Å and 1 In at 3.38 Å, where In had 4 Se at 2.55 to 2.63 Å and 1 In at 3.38 Å, and lies 0.5 Å off the site. At a charge of 0 the defect has the localised hole. It is shared by two Se, which close from 3.51 to 3.01 Å and hold 41% and 24% of its orbital.", "At a charge of 0 the defect can capture an electron from the conduction-band bottom, which frees 1.73 eV. The atoms then move, by 6.0 amu^½ Å in mass-weighted distance, and give 0.57 eV to phonons, so the emission peaks at 1.16 eV. Of that relaxation, 0.12 eV is the correction for the cell's size, mostly for the ions' polarisation beyond it. The motion and its forces are only those within the cell. By the forces that set off that motion, the phonons' mean energy is 19 meV, and so the Huang–Rhys factor is 30. That makes the band 0.25 eV wide at half its height in the cold, and 0.41 eV at 300 K. The two states' parabolas cross 0.59 eV up, which is the classical barrier to capture without light. Any error in HSE06's gap passes into these energies. Stiff modes rule the phonons' mean energy, so the Huang–Rhys factor is a lower bound. In our tests in GaN, this method's emission peaks were 0.15 to 0.9 eV too low.", "These further numbers aren't settled. A state at a charge of +1 isn't counted, since this method can't put a further, loosely held hole on the same footing as the trapped first one. If it is counted, then by r²SCAN+rVV10's own states, at +1, 0 and −1, without the trapped one, (+1/0) lies 0.12 eV above the valence-band top. A carrier in a wide orbital is counted from its band edge there, and moves with it from r²SCAN to HSE06. The energy of so spread a hole depends on the cell. At its one k-point, the perfect crystal's highest filled level lies 0.06 eV below the valence-band top.", "Only the nearest neighbours are listed, so longer bonds may be left out. HSE06 often makes so wide a gap too narrow, by a few tenths of an eV or, in the widest, by over 2 eV, so levels may lie further from one edge or both than is given, and one just inside the true gap may be missed. The edges' error also passes into the formation energies of charged states, and of those with a shallow or localised carrier."]}, "run_times": {"this_property": ["Our DFT code, r²SCAN single point, 2 runs (56 atoms): 53 s (2×2×2 k-mesh) and 74 s (3×3×3 k-mesh) on 4 vCPUs (Intel Xeon 6975P-C).", "Our DFT code, r²SCAN single point with band energies, 3 runs (56 atoms): from 82 s (3×3×3 k-mesh, bands at 4 k-points) to 6.0 min (2×2×2 k-mesh, bands at 12 k-points) on 4 vCPUs, summing to 11 min.", "Our DFT code, HSE06 single point with band energies (56 atoms, 4 k-points, bands at 2 k-points): 10 min on 32 vCPUs (AMD EPYC).", "Our DFT code, r²SCAN DFPT Γ-point phonons, permittivity and Born charges with their ground state (56 atoms, 16 k-points, further k-points of its own for the field's response): 14 min on 16 vCPUs (AMD EPYC).", "pydefect, finite-size charge corrections, 18 runs: 2 to 3 s each on 4 vCPUs (Intel Xeon), summing to 38 s.", "Its runs, timed or not, include those on the perfect crystal, and any on an element, but not those behind its hull of competing phases."]}}